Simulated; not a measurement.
{"material": "amorphous Nb₅₈Ti₄₂ oxide", "family": "optical oxide films and glasses", "design": {"base": "Nb", "second": "Ti", "second_percent": 42, "third": null, "third_percent": 0, "fourth": null, "fourth_percent": 0}, "nominal_atomic_percent": {"Nb": 17.63, "O": 69.6, "Ti": 12.77}, "method": "The learned potential PET-MAD-S 1.6 cooled 6 melts of about 102 atoms (starting temperature 3100 to 3700 K) at 68 to 81 K/ps, with its pressure corrected to DFT's, to 45% of their starting temperature, and then to 300 K in a few ps. r²SCAN+rVV10 then relaxed each glass's atoms and volume at 0 K. Springs kept the hot anions from pairing. So fast a quench leaves more disorder than a real glass has, and the composition may really crystallise or unmix. VASP then calculated the cells in r²SCAN+rVV10 at one k-point, without spin. A cell counts as relaxed if no force is over 0.15 eV/Å. A learned potential proposes how the ions follow a strain or a field, and directions in which it slides are pinned. That can leave one cell's modulus a fifth too high. The moduli are Voigt's averages, an upper bound. Neighbours are counted within 1.32 times the cation's usual distance to its three nearest anions, and their means are over the cations. The mean bond length averages each kind of bond's median. The formation energy is from the elements' crystals and molecules, whose runs had their own cutoff and k-meshes, with no correction. The electrons' responses are plain r²SCAN's. The spectrum is of independent electrons on a finer mesh, with the empty bands raised by HSE06's shift. Tauc's line is fitted where α is 30,000 to 200,000 per cm, and no gap is given where it ends well below the cells' lowest transitions. The index is at 633 nm, from ε∞ in a finite field, with that spectrum's dispersion.", "check_against_measurements": {"summary": "Against measurements on dense films and bulk glasses of oxides and oxynitrides, this method's mean error, and its root-mean-square error in a change, were: density 1% low and 5% (45 cases); Young's modulus 18% low and 21% (29 cases); index 1% high and 3% (34 cases); dielectric constant κ 3% low and 37% (76 cases); Tauc gap 13% low and 23% (31 cases, and 1 with no value). Over amorphous materials of all sorts, they were 1% high and 2% for 50 bond lengths, and 1% high and 13% for 53 coordination numbers. No formation energy or thermal conductivity was compared.", "properties": {"density": {"bar": "met", "least_change_taken_as_resolved": "12%"}, "Young's modulus": {"bar": "missed, with an error in a change of 21% (23% among films), against a bar of 11% and 64% for predicting no change", "least_change_taken_as_resolved": "26%"}, "refractive index": {"bar": "missed, with an error in a change of 4.1% among films, against a bar of 3.5% and 19% for predicting no change", "least_change_taken_as_resolved": "7%"}, "dielectric constant κ": {"bar": "missed, with an error in a change of 37% (45% among films), against a bar of 15% and 90% for predicting no change", "least_change_taken_as_resolved": "57%"}, "Tauc gap": {"bar": "missed, with an error in a change of 23%, against a bar of 9% and 39% for predicting no change", "least_change_taken_as_resolved": "26%"}, "mean bond length": {"bar": "missed, with an error in a change of 2.7% among films, against a bar of 2% and 22% for predicting no change", "least_change_taken_as_resolved": "4%"}, "mean coordination number": {"bar": "missed, with an error in a change of 13% (15% among films), against a bar of 10% and 69% for predicting no change", "least_change_taken_as_resolved": "17%"}}}, "density_g_per_cm3": {"mean": 4.178, "standard_error": 0.062, "cells": 6}, "youngs_modulus_gpa": {"mean": 80.702, "standard_error": 5.356, "cells": 6}, "refractive_index": {"mean": 2.289, "standard_error": 0.017, "cells": 4}, "static_dielectric_constant": {"mean": 27.377, "standard_error": 1.194, "cells": 4}, "tauc_gap_ev": {"mean": 4.045, "standard_error": 0.02, "cells": 4}, "mean_coordination": {"mean": 5.565, "standard_error": 0.05, "cells": 6}, "mean_bond_length_angstrom": {"mean": 1.946, "standard_error": 0.004, "cells": 6}, "formation_energy_ev_per_atom": {"mean": -3.008, "standard_error": 0.003, "cells": 6}, "reuss_lower_bound_on_youngs_modulus_gpa": 63.643, "neighbours": {"Nb": {"O": {"number": 5.713, "median_distance_angstrom": 1.963}}, "O": {"Nb": {"number": 1.448, "median_distance_angstrom": 1.963}, "Ti": {"number": 0.981, "median_distance_angstrom": 1.921}}, "Ti": {"O": {"number": 5.359, "median_distance_angstrom": 1.921}}}, "spectrum": {"note": "Near and below the gap it includes the defect states that so fast a quench leaves.", "photon_energy_ev": [3.0, 3.5, 4.0, 4.5, 5.0, 5.5, 6.0, 6.5, 7.0], "epsilon_2": [0.0, 0.0, 0.009, 1.093, 3.893, 5.98, 6.714, 6.476, 5.904]}, "notes_on_the_results": {"remarks": ["HSE06's highest filled and lowest empty levels at Γ, which may be a defect's, lie 4.12, 4.21, 4.16, 4.01 eV apart in the cells. It puts the six levels on each side of the gap 1.11 eV further apart, on average, than r²SCAN does.", "Tauc's line is fitted to the cells' mean r²SCAN spectrum of independent electrons, raised by that much, where α is 30,000 to 200,000 cm⁻¹. α first reaches 10,000 cm⁻¹ at 4.20 eV and 100,000 cm⁻¹ at 4.55 eV.", "The cells' own indices are 2.274, 2.246, 2.320, 2.314, and those cells' mean density is 4.258 g/cm³."]}, "run_times": ["melt and quench on the learned potential PET-MAD-S 1.6 (with VASP's single points, to correct its pressure), 6 runs (102 atoms): 5,474 to 12,684 s each on 4 vCPUs (AMD EPYC).", "r²SCAN+rVV10 relaxation in VASP, 6 runs (102 atoms): 423 to 2,727 s each on 16 vCPUs (AMD EPYC, Intel Xeon).", "r²SCAN response to a field in VASP, 4 runs (102 atoms): 2,527 to 4,565 s each on 16 vCPUs (AMD EPYC).", "r²SCAN+rVV10 force constants in VASP, 4 runs (102 atoms): 610 to 1,502 s each on 16 vCPUs (AMD EPYC, Intel Xeon).", "r²SCAN+rVV10 elastic constants in VASP, 6 runs (102 atoms): 1,098 to 2,103 s each on 16 vCPUs (AMD EPYC, Intel Xeon).", "HSE06 levels in VASP, 4 runs (102 atoms): 354 to 426 s each on 16 vCPUs (AMD EPYC).", "r²SCAN optical spectrum in VASP, 4 runs (102 atoms): 612 to 1,325 s each on 16 vCPUs (AMD EPYC, Intel Xeon)."]}